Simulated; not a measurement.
{"material": "amorphous Zn₅₅Sn₃₀Ga₁₅ oxide", "family": "amorphous oxide semiconductors", "design": {"base": "Zn", "second": "Sn", "second_percent": 30, "third": "Ga", "third_percent": 15, "fourth": null, "fourth_percent": 0}, "nominal_atomic_percent": {"Ga": 6.32, "O": 57.89, "Sn": 12.63, "Zn": 23.16}, "method": "One cell of this glass, which learned potentials quenched from the melt and DFT then relaxed. One cell's values scatter about the glass's. Springs kept the hot anions from pairing. So fast a quench leaves more disorder than a real glass has, and the composition may really crystallise or unmix. VASP then calculated the cells in r²SCAN+rVV10 at one k-point, without spin. A cell counts as relaxed if no force is over 0.15 eV/Å. A learned potential proposes how the ions follow a strain or a field, and directions in which it slides are pinned. That can leave one cell's modulus a fifth too high. The moduli are Voigt's averages, an upper bound. Neighbours are counted within 1.32 times the cation's usual distance to its three nearest anions, and their means are over the cations. The mean bond length averages each kind of bond's median. The formation energy is from the elements' crystals and molecules, whose runs had their own cutoff and k-meshes, with no correction. The electrons' responses are plain r²SCAN's. The spectrum is of independent electrons on a finer mesh, with the empty bands raised by HSE06's shift. Tauc's line is fitted where α is 30,000 to 200,000 per cm, and no gap is given where it ends well below the cells' lowest transitions. The index is at 633 nm, from ε∞ in a finite field, with that spectrum's dispersion.", "check_against_measurements": {"summary": "Against measurements on dense films and bulk glasses of oxides and oxynitrides, this method's mean error, and its root-mean-square error in a change, were: density 1% low and 5% (45 cases); Young's modulus 18% low and 21% (29 cases); index 1% high and 3% (34 cases); dielectric constant κ 3% low and 37% (76 cases); Tauc gap 13% low and 23% (31 cases, and 1 with no value). Over amorphous materials of all sorts, they were 1% high and 2% for 50 bond lengths, and 1% high and 13% for 53 coordination numbers. No formation energy or thermal conductivity was compared.", "properties": {"density": {"bar": "met", "least_change_taken_as_resolved": "12%"}, "Young's modulus": {"bar": "missed, with an error in a change of 21% (23% among films), against a bar of 11% and 64% for predicting no change", "least_change_taken_as_resolved": "26%"}, "refractive index": {"bar": "missed, with an error in a change of 4.1% among films, against a bar of 3.5% and 19% for predicting no change", "least_change_taken_as_resolved": "7%"}, "dielectric constant κ": {"bar": "missed, with an error in a change of 37% (45% among films), against a bar of 15% and 90% for predicting no change", "least_change_taken_as_resolved": "57%"}, "mean bond length": {"bar": "missed, with an error in a change of 2.7% among films, against a bar of 2% and 22% for predicting no change", "least_change_taken_as_resolved": "4%"}, "mean coordination number": {"bar": "missed, with an error in a change of 13% (15% among films), against a bar of 10% and 69% for predicting no change", "least_change_taken_as_resolved": "17%"}}}, "atoms_in_the_cell": {"Ga": 6, "O": 55, "Sn": 12, "Zn": 22}, "density_g_per_cm3": 5.682, "youngs_modulus_gpa": 106.552, "mean_coordination": 4.725, "mean_bond_length_angstrom": 1.999, "formation_energy_ev_per_atom": -1.682, "bulk_modulus_gpa": 94.645, "shear_modulus_gpa": 40.595, "failures": [], "structure_from_the_learned_potential": {"cubic_cell_side_angstrom": 10.698, "positions_angstrom": {"Ga": [[6.426, 1.956, 1.176], [0.849, 4.65, 0.482], [6.796, 0.251, 5.502], [6.328, 4.414, 9.274], [9.15, 8.447, 5.213], [2.906, 4.909, 8.954]], "O": [[4.91, 8.229, 4.664], [4.941, 4.639, 2.118], [1.687, 2.653, 1.289], [4.245, 8.933, 9.774], [4.594, 4.318, 8.483], [10.042, 7.427, 3.957], [2.529, 9.795, 7.056], [10.381, 5.858, 6.92], [8.568, 4.404, 4.917], [7.95, 5.305, 8.82], [1.031, 8.707, 9.186], [5.567, 3.01, 4.744], [10.326, 3.275, 10.577], [2.35, 10.684, 0.616], [7.813, 2.518, 2.25], [4.647, 9.449, 1.775], [6.734, 8.541, 7.751], [7.44, 0.335, 7.433], [2.652, 4.745, 0.039], [4.52, 0.998, 9.163], [7.93, 9.998, 2.484], [5.861, 0.468, 3.677], [8.122, 1.477, 5.025], [7.396, 9.231, 4.99], [2.026, 7.28, 4.953], [0.061, 6.09, 10.291], [6.664, 0.369, 0.135], [9.972, 0.446, 1.285], [8.15, 7.09, 5.987], [9.285, 7.655, 8.627], [6.821, 7.358, 2.708], [10.505, 2.006, 3.743], [4.638, 7.346, 7.411], [5.702, 5.98, 10.24], [2.852, 10.559, 4.057], [0.933, 4.197, 4.946], [6.628, 2.958, 7.752], [5.048, 0.221, 6.071], [0.794, 1.183, 8.939], [3.148, 2.824, 3.584], [6.908, 3.125, 10.467], [0.871, 5.049, 2.332], [9.538, 3.294, 7.197], [3.55, 2.265, 6.358], [9.527, 8.126, 0.926], [6.378, 5.393, 6.438], [8.234, 5.56, 1.163], [1.734, 3.821, 8.096], [2.363, 6.516, 8.203], [9.894, 9.526, 6.543], [7.255, 8.23, 10.434], [9.137, 10.468, 9.516], [1.806, 8.116, 1.821], [3.731, 4.888, 5.628], [4.624, 1.775, 1.243]], "Sn": [[8.482, 5.223, 6.787], [4.365, 10.686, 0.183], [5.674, 7.708, 9.249], [4.185, 1.305, 4.523], [5.13, 3.732, 6.611], [8.524, 9.379, 8.021], [0.761, 1.199, 0.227], [8.752, 6.686, 10.259], [1.242, 3.219, 3.176], [6.17, 7.489, 6.051], [6.109, 9.19, 3.149], [8.428, 9.869, 0.563]], "Zn": [[9.95, 3.073, 5.254], [3.118, 6.543, 6.387], [0.779, 10.195, 7.936], [8.744, 7.102, 2.54], [1.37, 6.871, 3.078], [3.051, 9.06, 5.273], [6.129, 5.99, 1.514], [7.374, 3.152, 4.082], [8.247, 1.988, 7.018], [2.849, 8.46, 8.521], [3.681, 3.471, 1.14], [4.345, 4.461, 3.848], [0.393, 6.13, 5.23], [6.417, 1.277, 8.939], [0.759, 8.189, 0.289], [8.985, 0.974, 3.037], [2.163, 3.633, 6.278], [0.098, 3.025, 8.614], [8.603, 3.658, 0.73], [3.724, 0.583, 7.495], [0.42, 6.872, 8.394], [2.682, 9.687, 2.359]]}}, "structure_relaxed_by_dft": {"cubic_cell_side_angstrom": 10.674, "positions_angstrom": {"Ga": [[6.404, 1.939, 1.21], [0.843, 4.631, 0.479], [6.782, 0.258, 5.484], [6.309, 4.393, 9.258], [9.141, 8.439, 5.187], [2.903, 4.92, 8.952]], "O": [[4.892, 8.215, 4.648], [4.975, 4.6, 2.115], [1.669, 2.643, 1.277], [4.241, 8.913, 9.751], [4.577, 4.315, 8.46], [10.04, 7.405, 3.941], [2.521, 9.775, 7.029], [10.366, 5.837, 6.912], [8.566, 4.416, 4.892], [7.927, 5.296, 8.804], [1.013, 8.711, 9.161], [5.563, 3.002, 4.734], [10.289, 3.251, 10.548], [2.333, 10.648, 0.597], [7.811, 2.512, 2.256], [4.631, 9.418, 1.772], [6.719, 8.515, 7.727], [7.409, 0.339, 7.426], [2.658, 4.752, 0.066], [4.505, 1.008, 9.149], [7.915, 9.967, 2.493], [5.848, 0.484, 3.643], [8.117, 1.486, 5.017], [7.38, 9.214, 4.979], [2.021, 7.264, 4.931], [0.062, 6.074, 10.256], [6.641, 0.347, 0.155], [9.944, 0.442, 1.284], [8.139, 7.078, 5.967], [9.25, 7.636, 8.592], [6.814, 7.33, 2.724], [10.511, 1.962, 3.756], [4.63, 7.322, 7.391], [5.677, 5.961, 10.224], [2.833, 10.55, 4.036], [0.932, 4.18, 4.933], [6.606, 2.955, 7.735], [5.026, 0.211, 6.04], [0.788, 1.186, 8.9], [3.15, 2.831, 3.554], [6.883, 3.085, 10.441], [0.846, 5.032, 2.332], [9.504, 3.295, 7.175], [3.535, 2.26, 6.336], [9.51, 8.101, 0.925], [6.366, 5.381, 6.416], [8.218, 5.538, 1.163], [1.736, 3.813, 8.101], [2.358, 6.521, 8.19], [9.884, 9.519, 6.532], [7.236, 8.202, 10.41], [9.114, 10.453, 9.504], [1.826, 8.076, 1.799], [3.723, 4.887, 5.61], [4.594, 1.759, 1.256]], "Sn": [[8.464, 5.219, 6.773], [4.351, 10.656, 0.185], [5.659, 7.679, 9.221], [4.175, 1.312, 4.497], [5.111, 3.726, 6.592], [8.501, 9.368, 8.004], [0.747, 1.187, 0.21], [8.737, 6.666, 10.234], [1.239, 3.204, 3.168], [6.155, 7.468, 6.027], [6.091, 9.166, 3.138], [8.406, 9.834, 0.572]], "Zn": [[9.923, 3.054, 5.238], [3.105, 6.535, 6.371], [0.765, 10.184, 7.886], [8.74, 7.053, 2.536], [1.379, 6.839, 3.063], [3.04, 9.044, 5.256], [6.128, 5.974, 1.514], [7.363, 3.17, 4.066], [8.216, 1.986, 7.009], [2.835, 8.459, 8.509], [3.679, 3.462, 1.142], [4.344, 4.473, 3.836], [0.385, 6.105, 5.213], [6.413, 1.298, 8.961], [0.761, 8.174, 0.282], [8.977, 0.959, 3.045], [2.146, 3.628, 6.28], [0.085, 3.033, 8.59], [8.579, 3.635, 0.739], [3.726, 0.583, 7.481], [0.419, 6.882, 8.362], [2.664, 9.66, 2.351]]}}, "run_times": ["melt and quench on the learned potential PET-MAD-S 1.6 (with VASP's single points, to correct its pressure), 6 runs (95 to 100 atoms): 2,071 to 3,615 s each on 16 vCPUs (AMD EPYC, Intel Xeon).", "r²SCAN+rVV10 relaxation in VASP, 6 runs (95 to 100 atoms): 660 to 3,370 s each on 16 vCPUs (AMD EPYC, Intel Xeon).", "r²SCAN response to a field in VASP, 4 runs (95 to 100 atoms): 1,387 to 3,445 s each on 16 vCPUs (AMD EPYC, Intel Xeon).", "r²SCAN+rVV10 force constants in VASP, 4 runs (95 to 100 atoms): 1,588 to 2,447 s each on 16 vCPUs (AMD EPYC).", "r²SCAN+rVV10 elastic constants in VASP, 6 runs (95 to 100 atoms): 2,493 to 8,530 s each on 16 vCPUs (AMD EPYC, Intel Xeon).", "HSE06 levels in VASP, 4 runs (95 to 100 atoms): 317 to 460 s each on 16 vCPUs (AMD EPYC).", "r²SCAN optical spectrum in VASP, 4 runs (95 to 100 atoms): 1,457 to 2,398 s each on 16 vCPUs (AMD EPYC)."]}